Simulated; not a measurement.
{"formula": "C24H36F3NO2", "space_group": "P1", "property": "effective masses", "method": {"name": "r²SCAN+rVV10 without spin–orbit coupling or phonons, as the bare bands' conductivity masses, averaged over each edge's carriers at 300 K", "program": "The DFT code and BoltzTraP2 26.3.1"}, "notes": ["A carrier's mass is the harmonic mean over directions.", "The distance to the next band is the least at one k-point, among the states within 0.1 eV of the edge.", "A density-of-states mass gives the effective density of states at 300 K, and can lie under the conductivity mass where a band isn't parabolic.", "Values are capped at 50 mₑ. A heavier mass is only rough, and the interpolation's noise can make it far too light.", "Coordinates of k are in the reciprocal axes of the conventional cell.", "The remaining notes are on the crystal's structure and ground state.", "In a crystal of molecules, the gap in r²SCAN+rVV10 was typically 35 to 45% narrower than by G₀W₀ in our tests."], "values": {"electron_mass_mₑ": 9.2, "electron_masses_by_direction_mₑ": {"at 9° from b": 4.8, "at 18° from c": 14, "at 13° from the normal to the bc plane": 21}, "electron_density_of_states_mass_mₑ": 5.9, "effective_density_of_conduction_states_at_300_K_per_cm3": 3.6e+20, "conduction_bottom_at": "zone-boundary point k = (0.5, 0.5, 0.5)", "distance_to_the_next_conduction_band_eV": 0.1, "hole_mass_mₑ": "over 50", "hole_masses_by_direction_mₑ": {"at 4° from a": 25, "at 4° from the normal to the ac plane": "over 50", "at 13° from c": "over 50"}, "hole_density_of_states_mass_mₑ": 17, "effective_density_of_valence_states_at_300_K_per_cm3": 1.8e+21, "valence_top_at": "zone-boundary point k = (0, 0.5, 0.5)", "distance_to_the_next_valence_band_eV": 0.57}, "structure": {"cell": {"a": 8.023, "b": 8.79, "c": 9.253, "alpha": 69.87, "beta": 73.8, "gamma": 62.84}, "sites": [["C", "1a", 0, 0, 0], ["C", "1a", 0.0026, 0.1772, 0.1464], ["C", "1a", 0.0646, 0.1174, 0.0113], ["C", "1a", 0.1632, 0.2491, 0.6126], ["C", "1a", 0.1774, 0.5338, 0.4], ["C", "1a", 0.1917, 0.1601, 0.4862], ["C", "1a", 0.2067, 0.1768, 0.8883], ["C", "1a", 0.2422, 0.395, 0.5504], ["C", "1a", 0.2495, 0.6786, 0.3637], ["C", "1a", 0.3532, 0.5504, 0.9191], ["C", "1a", 0.4451, 0.6782, 0.8154], ["C", "1a", 0.4588, 0.3153, 0.5242], ["C", "1a", 0.4642, 0.0459, 0.6979], ["C", "1a", 0.4649, 0.6048, 0.3492], ["C", "1a", 0.4934, 0.3737, 1.0008], ["C", "1a", 0.5004, 0.7562, 0.9096], ["C", "1a", 0.5348, 0.4543, 0.4911], ["C", "1a", 0.5341, 0.7474, 0.3269], ["C", "1a", 0.5875, 0.8904, 0.8172], ["C", "1a", 0.7869, 0.7983, 0.7311], ["C", "1a", 0.8149, 0.004, 0.2547], ["C", "1a", 0.8757, 0.9438, 0.121], ["C", "1a", 0.8799, 0.1202, 0.2678], ["C", "1a", 0.9506, 0.3265, 0.6682], ["H", "1a", 0.0232, 0.5926, 0.4091], ["H", "1a", 0.049, 0.952, 0.896], ["H", "1a", 0.0536, 0.268, 0.1562], ["H", "1a", 0.0917, 0.251, 0.4045], ["H", "1a", 0.1528, 0.3211, 0.8614], ["H", "1a", 0.1618, 0.0416, 0.5382], ["H", "1a", 0.1859, 0.7478, 0.457], ["H", "1a", 0.1962, 0.4658, 0.6413], ["H", "1a", 0.2028, 0.7779, 0.2568], ["H", "1a", 0.2326, 0.4705, 0.3032], ["H", "1a", 0.2399, 0.6139, 1.0046], ["H", "1a", 0.2842, 0.5269, 0.8471], ["H", "1a", 0.3326, 0.1241, 0.4179], ["H", "1a", 0.3327, 0.1289, 0.9414], ["H", "1a", 0.3461, 0.7862, 0.7388], ["H", "1a", 0.3744, 0.824, 0.9838], ["H", "1a", 0.4246, 0.2839, 0.0712], ["H", "1a", 0.4902, -0.0015, 0.5954], ["H", "1a", 0.4775, 0.8024, 0.4286], ["H", "1a", 0.4902, 0.8552, 0.2238], ["H", "1a", 0.5089, 0.2564, 0.4243], ["H", "1a", 0.4896, 0.5065, 0.5938], ["H", "1a", 0.5252, 0.5498, 0.247], ["H", "1a", 0.5637, 0.3877, 0.0781], ["H", "1a", 0.5693, 0.6083, 0.7408], ["H", "1a", 0.6049, 0.3088, 0.9156], ["H", "1a", 0.6003, 0.6518, 0.9869], ["H", "1a", 0.6479, 0.0524, 0.8703], ["H", "1a", 0.6895, 0.3929, 0.4746], ["H", "1a", 0.6887, 0.6928, 0.3147], ["H", "1a", 0.7196, 0.9584, 0.3491], ["H", "1a", 0.8262, 0.8534, 0.1095], ["H", "1a", 0.8371, 0.1639, 0.3736], ["H", "1a", 0.8796, 0.4333, 0.5744], ["H", "1a", 0.8939, 0.2257, 0.6996], ["H", "1a", 0.9144, 0.3808, 0.7676], ["O", "1a", 0.5374, 0.1787, 0.6558], ["O", "1a", 0.6205, 0.949, 0.927], ["N", "1a", 0.2627, 0.1137, 0.7472], ["F", "1a", 0.7823, 0.7523, 0.608], ["F", "1a", 0.8867, 0.9, 0.6778], ["F", "1a", 0.8908, 0.6493, 0.8275]], "relaxed_in": "r²SCAN+rVV10", "starting_structure": "a measured one from the Crystallography Open Database"}, "ground_state": {"method": "r²SCAN+rVV10", "program": "dft", "energy_above_hull_meV_per_atom": 149, "magnetic_order": "none"}, "notes_on_the_results": {"notes": ["Holes, whose edge lies at the zone-boundary point k = (0, 0.5, 0.5): 24.6 mₑ at 4° from a, 260 at 4° from the normal to the ac plane and 270 at 13° from c, with a harmonic mean of 62. Their density-of-states mass, with all bands and valleys, is 17.2 mₑ. At the edge's own wavevector, the next band lies 0.65 eV lower. Among the states within 0.1 eV of the edge, that vertical distance falls to about 0.57 eV.", "The remaining notes are on the crystal's structure and ground state.", "Its volume ends 9% smaller than in the measured structure from which it began. The calculation leaves out thermal and zero-point expansion."], "on_the_method": {"known_error": "We have no test on crystals of molecules or on bands as narrow as its electrons' and holes', whose masses depend strongly on the functional, and whose real carriers often hop as small polarons."}}, "run_times": {"this_property": ["r²SCAN+rVV10 single point with band energies, 4 runs (66 atoms, 3×3×3 k-mesh): from 42 s (bands at 51 k-points) to 2.1 min (bands at 320 k-points) on 16 vCPUs (AMD EPYC), summing to 5.5 min.", "BoltzTraP2, band interpolation and Boltzmann transport (66 atoms, 3 bands, 244 irreducible k-points): 2 s on 4 vCPUs (AMD EPYC).", "Together these used 89 vCPU-minutes."]}}